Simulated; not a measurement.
{"material": "amorphous SiO₂/largely crystalline HfO₂ with an oxide layer of 50% Al and 50% Y", "family": "dipole layers between amorphous silica and largely crystalline hafnia", "design": {"dopant": "Y", "codopant": "Al", "share": 50}, "added_cations_1e14_per_cm2": {"Al": 3.63, "Y": 3.63}, "method": "Learned potentials made this structure. NEP89 quenched the two films, and PET-MAD relaxed them, and then, with every mass set to 25 u, melted the middle of the stack at 5000 K, held it at 3200 K for 4.5 ps, cooled it to 1400 K in 9 ps and then to 100 K, and relaxed it. r²SCAN at 500 eV (PAW, Γ point, dipole correction) then relaxed it for up to 12 steps, towards 0.12 eV/Å. Atoms tagged 0 stayed where the potentials put them, and those tagged 2 moved as one body. The undoped stacks' and crystalline oxides' values were calculated beforehand in the DFT code, with the same PAW files. A threshold shift is the vacuum step of a blank, which is the same stack with a layer of HfO₂, less this stack's.", "check_against_measurements": "This method missed its check: for six elements, differences between mean shifts were 0.32 V off, where 0.25 was allowed and predicting no change gives 0.44. That supports a large change's direction, and not its size. The other quantities are unchecked. Measured with Al alone, in other stacks: +40 mV for each 10¹⁴/cm² (Suarez-Segovia et al., IEEE Electron Device Letters), and +0.12 V for 0.56 nm of its oxide (Zheng et al., IEEE Transactions on Electron Devices, 2022). Measured with Y alone, in other stacks: −0.14 V for 0.1 nm of its oxide, and −0.22 V for 0.7 nm (Zheng et al., IEEE Transactions on Electron Devices, 2022).", "limits": "There is no silicon channel, gate metal or fixed charge, and the layer was put at the interface by hand. The potentials have no explicit long-range electrostatics. PET-MAD's energies favour large dipoles more than r²SCAN's do, so it probably exaggerates differences between layers. The slab's free faces can set its gap. The melt's height is fixed by an assumed volume for each oxide, which the added thickness mostly repeats.", "note": "This is one small glass. Its step scatters from glass to glass by 0.6 to 1.2 V, depending on the layer, so only the mean of many is a prediction. A state's shares are as the DFT code divides it among the atoms, and another division would give other shares.", "zero_of_the_shifts": "The blank only adds HfO₂ to HfO₂, which should shift nothing, yet its vacuum step lies 0.26 ± 0.05 V from that of the stack with no layer, for an unknown cause. So the zero of these shifts is unsure by about that much, and those from the blank were mostly more negative than the measured ones. This layer's mean shift is negative from the blank and positive from the stack with no layer, so the calculation doesn't show which way it moves a threshold.", "threshold_shift_of_all_cells_V": {"mean": -0.181, "standard_error": 0.07, "cells": 128, "mean_from_the_stack_with_no_layer": 0.084}, "r2SCAN": {"vacuum_step_hafnia_less_silica_eV": -1.565, "slab_gap_eV": 4.245, "highest_filled_state_shares": {"O": 0.95, "Si": 0.03, "Hf": 0.0, "Y": 0.01, "Al": 0.01}, "lowest_empty_state_shares": {"O": 0.42, "Si": 0.0, "Hf": 0.55, "Y": 0.02, "Al": 0.0}, "threshold_shift_V": 0.147, "largest_force_left_eV_per_angstrom": 0.091, "dopants": {"Al": {"effective_coordination_number": 4.15, "oxygen_bond_angstrom": 1.795, "share_of_its_oxygens_on_Si": 0.56, "share_of_its_oxygens_on_Hf": 0.5}, "Y": {"effective_coordination_number": 5.28, "oxygen_bond_angstrom": 2.267, "share_of_its_oxygens_on_Si": 0.52, "share_of_its_oxygens_on_Hf": 0.62}}, "Si_O_Si_bridges": 40, "oxygens_on_one_Si": 16, "O_O_bonds": 0}, "structure_from_the_learned_potentials": {"cell_angstrom": [10.5, 10.5, 29.0], "elements": "O O O O O O Si O O O O O Si Si O O Si O O Si O O Si Si O O O Si O Si Si O O O O O Si O O O Si O O Si Si Si O Si Si Si Si Si O O Si Si O O O O O Si O O Si O O O O O O O Hf O Hf Hf O Hf Hf Hf O Hf O O O O O O O Hf Hf O Hf Hf O O O O Hf O O O Hf O O O O Hf O O O O O Hf O O O Hf Hf Hf O Hf O O O Hf Hf O O O O O O O O O O Hf Hf O O O Hf O O O Y O Y Al Y O Y O O Al Al O O O Al O O O", "tags": "11011101000011110100001111110101011001101010001011111001111110011000000121112121222212212121211121221121211211122111211112222122112212222121112211111111111111111111", "positions_angstrom": [[1.931, 7.65, 11.86], [0.046, 4.321, 17.992], [5.738, 10.232, 6.336], [2.888, 5.633, 14.274], [8.99, 3.717, 11.599], [3.816, 3.194, 12.271], [6.43, 6.566, 7.565], [3.392, 8.094, 15.63], [1.25, 0.537, 7.45], [0.655, 1.933, 5.329], [3.642, 8.702, 6.775], [6.142, 5.999, 9.086], [4.679, 0.104, 14.304], [5.007, 6.646, 10.096], [10.072, 1.302, 9.105], [4.583, 1.258, 10.618], [0.728, 7.141, 7.966], [2.233, 1.836, 9.518], [9.621, 7.134, 5.419], [8.644, 1.46, 8.304], [10.139, 5.967, 7.723], [3.02, 0.403, 5.656], [7.968, 2.523, 11.007], [8.287, 0.05, 12.677], [7.232, 9.361, 12.277], [6.959, 4.939, 15.156], [10.097, 6.181, 11.336], [6.604, 3.681, 16.121], [0.461, 9.756, 5.224], [6.044, 8.357, 12.662], [0.999, 1.764, 8.486], [4.247, 5.485, 10.824], [2.16, 6.698, 7.313], [1.082, 7.098, 9.5], [6.523, 7.257, 13.852], [4.944, 6.432, 6.85], [1.363, 0.512, 5.833], [6.47, 2.778, 11.604], [7.879, 2.476, 9.362], [7.773, 0.113, 8.078], [3.421, 0.697, 9.675], [8.379, 9.39, 5.907], [0.673, 4.656, 13.08], [7.14, 9.61, 6.964], [4.124, 10.233, 6.714], [3.674, 7.267, 7.485], [5.066, 1.2, 13.223], [10.28, 2.947, 6.314], [0.54, 7.413, 10.957], [7.661, 6.219, 14.473], [1.753, 9.341, 11.539], [9.71, 4.963, 12.375], [8.651, 5.727, 13.332], [0.056, 8.493, 7.37], [9.87, 8.713, 5.917], [4.978, 2.169, 11.922], [9.538, 9.786, 13.343], [0.212, 9.012, 10.961], [0.279, 1.266, 15.02], [7.692, 1.05, 13.759], [5.852, 10.492, 15.524], [9.252, 5.818, 6.367], [8.962, 2.128, 6.852], [5.563, 7.661, 11.286], [3.245, 6.497, 15.642], [9.746, 4.379, 5.723], [3.961, 7.389, 9.08], [6.796, 8.162, 7.628], [7.65, 5.815, 6.772], [4.055, 0.388, 8.207], [0.745, 3.134, 7.629], [2.735, 9.884, 10.37], [5.14, 6.653, 22.246], [8.582, 4.122, 19.665], [5.233, 0.347, 18.549], [10.422, 2.984, 19.644], [5.139, 2.769, 23.719], [6.932, 8.208, 19.678], [3.389, 4.065, 23.349], [10.406, 2.75, 16.187], [1.64, 2.77, 23.722], [6.891, 9.316, 23.347], [10.39, 0.286, 21.961], [6.889, 2.815, 21.765], [6.729, 4.29, 17.678], [5.142, 8.021, 23.717], [5.139, 10.461, 23.771], [5.176, 9.471, 20.053], [3.388, 2.814, 21.764], [1.61, 5.62, 18.427], [3.39, 9.316, 23.347], [8.678, 9.435, 19.884], [6.887, 4.065, 23.349], [8.6, 0.347, 18.445], [8.492, 10.278, 16.266], [5.165, 4.127, 19.776], [3.39, 0.287, 21.957], [3.574, 1.592, 17.852], [8.638, 6.651, 22.247], [10.393, 8.066, 21.761], [3.354, 6.758, 18.414], [8.666, 1.631, 20.129], [10.39, 9.313, 23.348], [1.621, 1.721, 20.094], [3.391, 5.538, 21.96], [1.449, 6.884, 20.085], [6.866, 1.563, 18.254], [1.639, 6.651, 22.245], [1.841, 9.293, 19.217], [10.028, 1.813, 17.969], [5.039, 1.636, 20.122], [8.64, 8.02, 23.718], [8.639, 10.462, 23.776], [6.908, 3.036, 19.664], [4.178, 9.268, 17.763], [6.836, 9.542, 18.078], [10.391, 2.813, 21.767], [9.645, 8.62, 16.28], [10.488, 8.356, 19.584], [3.277, 2.874, 19.656], [10.234, 9.626, 17.914], [5.141, 1.402, 22.246], [3.391, 8.065, 21.762], [1.639, 5.211, 23.772], [5.139, 5.211, 23.774], [5.049, 5.607, 18.399], [1.64, 1.401, 22.249], [8.641, 2.771, 23.722], [3.352, 4.195, 17.939], [10.095, 4.506, 15.412], [8.636, 5.211, 23.775], [6.888, 5.537, 21.959], [1.93, 3.3, 15.795], [6.893, 8.066, 21.762], [1.639, 8.02, 23.716], [6.892, 0.289, 21.959], [1.641, 10.461, 23.774], [3.487, 8.316, 19.678], [10.389, 4.065, 23.351], [4.875, 9.14, 13.523], [5.23, 6.866, 20.106], [8.619, 6.914, 19.985], [8.642, 1.403, 22.25], [10.387, 5.538, 21.961], [5.116, 3.097, 15.928], [7.784, 2.551, 15.963], [2.819, 4.98, 12.173], [8.544, 1.045, 11.41], [2.334, 9.858, 16.734], [3.5, 2.94, 16.597], [5.633, 8.243, 16.299], [1.691, 4.204, 19.887], [8.648, 5.649, 18.094], [8.317, 7.143, 15.682], [4.694, 6.082, 16.304], [0.523, 10.363, 14.026], [1.276, 4.837, 14.923], [0.748, 9.076, 15.309], [3.342, 0.374, 15.151], [1.824, 5.989, 16.341], [7.421, 0.884, 15.406], [1.766, 10.274, 12.814], [10.354, 7.135, 17.869], [6.64, 6.951, 18.001]]}, "structure_after_r2SCAN": {"cell_angstrom": [10.5, 10.5, 29.0], "elements": "O O O O O O Si O O O O O Si Si O O Si O O Si O O Si Si O O O Si O Si Si O O O O O Si O O O Si O O Si Si Si O Si Si Si Si Si O O Si Si O O O O O Si O O Si O O O O O O O Hf O Hf Hf O Hf Hf Hf O Hf O O O O O O O Hf Hf O Hf Hf O O O O Hf O O O Hf O O O O Hf O O O O O Hf O O O Hf Hf Hf O Hf O O O Hf Hf O O O O O O O O O O Hf Hf O O O Hf O O O Y O Y Al Y O Y O O Al Al O O O Al O O O", "tags": "11011101000011110100001111110101011001101010001011111001111110011000000121112121222212212121211121221121211211122111211112222122112212222121112211111111111111111111", "positions_angstrom": [[1.769, 7.65, 11.855], [-0.288, 4.113, 17.849], [5.738, 10.232, 6.336], [2.662, 5.468, 14.153], [8.861, 3.658, 11.521], [3.736, 3.138, 12.274], [6.43, 6.566, 7.565], [3.131, 7.932, 15.502], [1.25, 0.537, 7.45], [0.655, 1.933, 5.329], [3.642, 8.702, 6.775], [6.142, 5.999, 9.086], [4.46, -0.01, 14.251], [4.918, 6.514, 10.059], [10.067, 1.325, 9.114], [4.537, 1.183, 10.631], [0.728, 7.141, 7.966], [2.225, 1.825, 9.52], [9.621, 7.134, 5.419], [8.644, 1.46, 8.304], [10.139, 5.967, 7.723], [3.02, 0.403, 5.656], [7.848, 2.45, 10.975], [8.099, -0.096, 12.584], [7.023, 9.229, 12.185], [6.699, 4.752, 15.029], [9.912, 6.202, 11.299], [6.326, 3.495, 16.004], [0.461, 9.756, 5.224], [5.856, 8.234, 12.648], [0.999, 1.764, 8.486], [4.074, 5.311, 10.617], [2.16, 6.698, 7.313], [1.05, 7.012, 9.509], [6.326, 7.173, 13.885], [4.944, 6.432, 6.85], [1.363, 0.512, 5.833], [6.375, 2.711, 11.625], [7.81, 2.442, 9.335], [7.773, 0.113, 8.078], [3.383, 0.655, 9.665], [8.379, 9.39, 5.907], [0.488, 4.592, 12.959], [7.14, 9.61, 6.964], [4.124, 10.233, 6.714], [3.674, 7.267, 7.485], [4.911, 1.111, 13.224], [10.28, 2.947, 6.314], [0.411, 7.392, 10.914], [7.443, 6.05, 14.421], [1.616, 9.323, 11.468], [9.526, 4.933, 12.283], [8.42, 5.648, 13.231], [0.056, 8.493, 7.37], [9.87, 8.713, 5.917], [4.886, 2.097, 11.934], [9.352, 9.61, 13.199], [0.102, 8.992, 10.821], [-0.002, 1.068, 14.967], [7.502, 0.853, 13.705], [5.596, 10.344, 15.493], [9.252, 5.818, 6.367], [8.962, 2.128, 6.852], [5.393, 7.426, 11.346], [2.966, 6.337, 15.516], [9.746, 4.379, 5.723], [3.961, 7.389, 9.08], [6.796, 8.162, 7.628], [7.65, 5.815, 6.772], [4.055, 0.388, 8.207], [0.745, 3.134, 7.629], [2.653, 9.853, 10.337], [4.801, 6.403, 22.117], [8.257, 3.9, 19.541], [4.934, 0.136, 18.423], [10.091, 2.768, 19.51], [4.8, 2.519, 23.591], [6.617, 7.988, 19.56], [3.05, 3.815, 23.221], [10.086, 2.593, 16.064], [1.301, 2.52, 23.593], [6.552, 9.066, 23.218], [10.051, 0.036, 21.832], [6.55, 2.565, 21.636], [6.428, 4.094, 17.556], [4.803, 7.771, 23.588], [4.8, 10.211, 23.643], [4.874, 9.26, 19.942], [3.049, 2.564, 21.636], [1.286, 5.41, 18.285], [3.051, 9.066, 23.218], [8.369, 9.2, 19.766], [6.548, 3.815, 23.221], [8.307, 0.118, 18.332], [8.214, 10.032, 16.167], [4.845, 3.897, 19.644], [3.051, 0.037, 21.829], [3.254, 1.372, 17.708], [8.299, 6.401, 22.119], [10.054, 7.816, 21.632], [3.024, 6.537, 18.306], [8.342, 1.397, 20.005], [10.051, 9.063, 23.22], [1.291, 1.488, 19.959], [3.052, 5.288, 21.832], [1.096, 6.624, 19.968], [6.562, 1.355, 18.122], [1.3, 6.401, 22.116], [1.534, 9.063, 19.164], [9.71, 1.608, 17.844], [4.706, 1.403, 19.991], [8.301, 7.77, 23.59], [8.3, 10.212, 23.648], [6.59, 2.817, 19.539], [3.872, 9.049, 17.666], [6.533, 9.33, 17.972], [10.052, 2.563, 21.639], [9.424, 8.415, 16.194], [10.192, 8.133, 19.483], [2.943, 2.642, 19.518], [9.97, 9.427, 17.822], [4.802, 1.152, 22.118], [3.052, 7.814, 21.634], [1.3, 4.961, 23.644], [4.8, 4.961, 23.645], [4.721, 5.39, 18.278], [1.3, 1.151, 22.12], [8.302, 2.521, 23.593], [3.043, 3.974, 17.801], [9.836, 4.328, 15.243], [8.297, 4.961, 23.647], [6.549, 5.287, 21.831], [1.648, 3.121, 15.66], [6.554, 7.816, 21.633], [1.3, 7.77, 23.587], [6.553, 0.039, 21.83], [1.302, 10.211, 23.646], [3.197, 8.1, 19.56], [10.05, 3.815, 23.222], [4.674, 9.038, 13.456], [4.899, 6.64, 19.986], [8.283, 6.679, 19.866], [8.303, 1.153, 22.122], [10.048, 5.288, 21.833], [4.842, 2.906, 15.813], [7.531, 2.378, 15.865], [2.675, 4.861, 12.037], [8.385, 0.951, 11.365], [2.071, 9.716, 16.627], [3.209, 2.73, 16.448], [5.36, 8.051, 16.197], [1.366, 3.974, 19.736], [8.33, 5.462, 17.976], [8.12, 6.886, 15.669], [4.396, 5.902, 16.204], [0.298, 10.21, 13.932], [1.03, 4.656, 14.781], [0.504, 8.908, 15.208], [3.104, 0.253, 15.067], [1.538, 5.822, 16.197], [7.178, 0.692, 15.338], [1.565, 10.253, 12.745], [10.07, 6.926, 17.765], [6.311, 6.745, 17.893]]}, "run_times": ["melt and quench of 2 cells with the learned potential PET-MAD, 64 runs (164 atoms): 1,967 to 5,320 s each on 4 vCPUs (AMD EPYC, Intel Xeon).", "r²SCAN relaxation, 128 runs (164 atoms): 101 to 835 s each on 16 vCPUs (AMD EPYC, Intel Xeon).", "HSE06 single point, 4 runs (164 atoms): 487 to 615 s each on 16 vCPUs (AMD EPYC)."]}